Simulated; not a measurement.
{"title": "Dissociative adsorption, on bare Si(100), with buckled dimers (p(2×2)): SiMe₃(NHSiMe₃) dissociates at its bond to NHSiMe₃", "sort": "dissociative adsorption", "process": "Steps of this sort occur in chemical vapour and atomic layer deposition. These molecules and this surface are one of many combinations that were calculated for comparison, and need not be a working process.", "equation": "SiMe₃(NHSiMe₃) → SiMe₃* + NHSiMe₃*", "notation": "A star marks what is bound to the surface. Me is methyl and NHSiMe₃ is trimethylsilylamido.", "surface": "bare Si(100), with buckled dimers (p(2×2))", "molecules": ["SiMe₃(NHSiMe₃), hexamethyldisilazane (HMDS)"], "series": [{"series": "on several surfaces: SiMe₃(NHSiMe₃) dissociates at its bond to NHSiMe₃", "what_changes": "the surface", "here": "bare Si(100), with buckled dimers (p(2×2))"}, {"series": "on bare Si(100), with buckled dimers (p(2×2)): SiMe₃L dissociates at its bond to L", "what_changes": "the ligand L", "here": "NHSiMe₃"}], "method": {"slab": "The slab was cut from the bulk crystal, with 7 atomic layers and an H-capped back. The lowest 2 layers and their H are held. The cell has r²SCAN+rVV10's own lattice constants. The p(2×2) buckling stands in for the real face's closely related c(4×2). For this record DFT relaxed all but the 32 held atoms of the slab's 72 (Si₅₆H₁₆), in a periodic cell of 10.87 by 10.87 Å at 90° (1.18 nm²) that is 27.5 Å high. Any DFT that went into making the slab beforehand, as for its lattice constants, was done in our DFT code, another plane-wave PAW code.", "dft": "Plane-wave PAW DFT in VASP 6.6.1, with a cutoff of 500 eV, a 2×2 mesh of k-points shifted from Γ by 0.5 and 0.5 of a step, Gaussian smearing of 0.01 eV and a dipole correction. Each gas is one molecule in a box, at the same cutoff. The PAW datasets are VASP's C_GW_new, H_GW, N_GW_new and Si, whose projectors are applied in real space on slabs. Structures were converged on r²SCAN+rVV10's own forces, to 0.03 eV/Å unless a doubt says otherwise, by our optimiser, in which a learned potential only chooses the next point. Each energy is then a single point from a fresh start, with its total moment held at a whole number. Where a closed shell on a slab had orbitals that polarise easily, or a narrow gap, a start with opposed moments was tried too, and a triplet if that won, if the gap was narrow or, in r²SCAN+rVV10, if one atom had filled and empty levels close together. A molecule with a small gap was tried at other total moments. Other methods began from r²SCAN+rVV10's moments, and on a slab kept an open shell's total. The lowest state is given, and that search can miss a lower one. The values in HSE06-D3(BJ), rev-vdW-DF2 and RPBE are such single points on r²SCAN+rVV10's structures, and not those methods' own minima or saddles. RPBE has no dispersion term, so can put a state that dispersion binds, as it does a large adsorbed molecule, far too high. Short launches in RPBE start each run, seed its spins, and print the charges of r²SCAN+rVV10's orbitals, which they then hold still. Their energies and forces, of which VASP can warn, aren't used.", "search": "Paths were searched with the potential PET-MAD (PET-MAD-S 1.6, learned from r²SCAN without spin), with D3(BJ) added. From 4 choices of reacting atoms it relaxed 210 poses with the bonds half made, tried to climb from 34 of them to saddles, and drove the bonds from 20 other starts, and found 42 paths, repeats included. The choices were of these sorts: with the molecule's Si brought to a Si atom bonded to three Si, and its N to a Si atom bonded to three Si, across the bond between those; with the molecule's Si brought to a Si atom bonded to three Si, and its N to a Si atom bonded to three Si. A second learned potential made 186 further searches for saddles and relaxed 200 poses of the adsorbed gas. 8 of the lowest paths were then tried in DFT. The record gives one that runs downhill from the gas if there is one, and otherwise the lowest, preferring those without side reactions. Each saddle has a negative curvature in DFT, and was followed down on both sides. A lower path, or another reaction altogether, may exist. Any barrier between the gas and the path's start wasn't searched for in DFT.", "zero_point_terms": "They are harmonic, from the vibrations of 13 atoms at and around the reacting bonds, with all the others held. Each is for r²SCAN+rVV10's own states, and needn't suit a method whose value is between others. None is given for a value whose free molecule isn't wholly among those atoms. DFT's are from central differences of 0.03 Å, which soften the turning of an X–H, so that a free H₂'s or HF's reads up to about 200i cm⁻¹. "}, "known_errors": ["This sort of step missed our check against measurements. Against 2 measured activation energies of water's and methanol's sticking on Si(001), with zero-point terms added, r²SCAN+rVV10 was off by 0.45 eV on average (123% of their mean size), and too low in each. On the same structures the error was 0.27 eV (74%) in HSE06-D3(BJ), 0.33 eV (92%) in rev-vdW-DF2, 0.15 eV (40%) in RPBE. An apparent activation energy of sticking is only a rough measure of the saddle's energy from the gas. No precursor was checked. These checks, and any counts of repeated searches, are from calculations in our DFT code, another code. On our DFT code's structures for 81 cases, VASP's barriers and energies differed from that code's by a mean 0.016 eV in r²SCAN+rVV10 (1.4% of their mean size), by 0.009 eV or less in HSE06-D3(BJ) and RPBE (under 1%), and by 0.031 eV in rev-vdW-DF2 (3%). In the 38 quickest of 64 cases that were repeated whole, r²SCAN+rVV10's values differed by a median 0.013 eV (1%). But three of those searches ended with another path or site, and had values up to fourfold, or 1.5 eV, apart.", "In 97 random steps of this kind, searched with one potential, a second search with twice the tries found a path more than 0.1 eV lower, or one with no barrier, in 16, where barriers averaged 0.9 eV. Three slower ones hadn't ended, and neither search can find a mechanism that wasn't among its routes.", "In our DFT code, a finer k-mesh moved barriers and reaction energies by under 0.01 eV on average (under 1%), and by 0.17 eV at most.", "Energies are electronic ones, extrapolated to no smearing, with no zero-point, thermal or entropy terms and no spin–orbit coupling. They hold for this slab and coverage, and the slab's size wasn't varied for this case."], "reacting_bonds": {"site_and_mechanism": "with the molecule's Si brought to a Si atom bonded to three Si, and its N to a Si atom bonded to three Si, across the bond between those", "bonds_to_form": ["Si73–Si50", "N90–Si53"], "bonds_to_break": ["Si73–N90"], "bonds_free_to_break_or_stay": ["Si50–Si53"]}, "outcome": "One saddle was found on the path.", "values": [{"quantity": "barrier", "definition": "The energy of the saddle less that of the path's start.", "eV": {"r²SCAN+rVV10": 0.36, "HSE06-D3(BJ)": 0.36, "rev-vdW-DF2": 0.33, "RPBE": 0.26}}, {"quantity": "saddle's energy from the gas", "definition": "The energy of the saddle less that of the reactants apart. It's negative where the saddle lies below the gas's level.", "eV": {"r²SCAN+rVV10": -0.73, "HSE06-D3(BJ)": -0.99, "rev-vdW-DF2": -0.72, "RPBE": 0.97}, "agreement": "The slab's 3 methods with dispersion agree on the sign, and span 0.27 eV, or 37% of r²SCAN+rVV10's value. RPBE, without dispersion, has the opposite sign to r²SCAN+rVV10."}, {"quantity": "reverse barrier", "definition": "The energy of the saddle less that of the path's end.", "eV": {"r²SCAN+rVV10": 1.85, "HSE06-D3(BJ)": 1.86, "rev-vdW-DF2": 1.72, "RPBE": 1.98}}, {"quantity": "largest rise", "definition": "Each method's own largest rise from one state to a later one, between the reactants and the products, among the states that it calculated. In r²SCAN+rVV10 it's from the path's start to the saddle.", "eV": {"r²SCAN+rVV10": 0.36, "HSE06-D3(BJ)": 0.36, "rev-vdW-DF2": 0.33, "RPBE": 0.97}}, {"quantity": "adsorption energy", "definition": "The energy of the path's start less that of the reactants apart. It's negative where the gas binds. In that state Si53–N90 formed already, though none of the step's bonds has parted. Only places near the reacting sites were searched.", "eV": {"r²SCAN+rVV10": -1.09, "HSE06-D3(BJ)": -1.35, "rev-vdW-DF2": -1.05, "RPBE": 0.71}, "agreement": "The slab's 3 methods with dispersion agree on the sign, and span 0.30 eV, or 28% of r²SCAN+rVV10's value. RPBE, without dispersion, has the opposite sign to r²SCAN+rVV10."}, {"quantity": "reaction energy", "definition": "The energy of the path's end less that of the reactants apart. It's negative where the step releases energy. The product is the minimum in which this path ends, and may not be the lowest.", "eV": {"r²SCAN+rVV10": -2.58, "HSE06-D3(BJ)": -2.84, "rev-vdW-DF2": -2.44, "RPBE": -1.01}, "agreement": "The slab's 3 methods with dispersion agree on the sign, and span 0.40 eV, or 16% of r²SCAN+rVV10's value. RPBE, without dispersion, has the same sign as r²SCAN+rVV10."}], "notes": ["A separate search over sites and conformers found no product of this equation alone that lies more than 0.05 eV below this path's.", "No rate is given, since the barrier or the vibrations that were calculated don't support one.", "HSE06-D3(BJ)'s exact exchange is on VASP's coarser grid (PRECFOCK = Fast). "], "states": {"about": "All of these are r²SCAN+rVV10's, unless a key names another method. An atom's number is its place in the cell, and a bonded neighbour is any atom within about 1.3 times the sum of the covalent radii, which at a saddle can be a mere contact. Energies count from the surface before the step, with any arriving gas far away. An imaginary wavenumber is from DFT's curvature along a direction that the optimiser's model gave, so its size is roughly a lower limit. Stiff vibrations are the harmonic ones above 1300 cm⁻¹, of the atoms around the reacting bonds alone. A slab's gap and edges are those of the whole thin slab at its k-points, surface states and underside included, so they aren't the material's own. Those points omit Γ, so they can overstate even the slab's gap, and serve only to compare states. Where a molecule has no bound empty level, its LUMO is a state of its box. The dipole is the whole cell's, and is positive where its positive end is on top. Bader's charges are left out where their basins were doubtful, and on a slab with covalent bonds between like atoms, where their signs can mislead. Hirshfeld's are on another scale, and are usually several times smaller. ", "in_order": [{"state": "the surface before the step", "is": "a minimum", "lengths_Å": {"Si50–Si53": 2.34}, "bonded_neighbours_Å": {"Si50": "Si53 2.34, Si42 2.38, Si41 2.38", "Si53": "Si44 2.33, Si45 2.33, Si50 2.34"}, "hirshfeld_charges_e": {"Si50": -0.08, "Si53": 0.1}, "gap_eV": {"r²SCAN+rVV10": 0.44, "HSE06-D3(BJ)": 0.8}, "band_edges_from_the_vacuum_eV": {"r²SCAN+rVV10": {"highest_filled": -5.35, "lowest_empty": -4.9}, "HSE06-D3(BJ)": {"highest_filled": -5.5, "lowest_empty": -4.7}}, "dipole_e_Å": -0.22}, {"state": "the arriving gas", "is": "a molecule of Si₂C₆H₁₉N", "lengths_Å": {"Si73–N90": 1.73}, "stiff_vibrations_per_cm": [3549], "bonded_neighbours_Å": {"Si73": "N90 1.73, C78 1.87, C82 1.87, C74 1.87", "N90": "H100 1.01, Si87 1.73, Si73 1.73"}, "hirshfeld_charges_e": {"Si73": 0.42, "N90": -0.33}, "homo_lumo_gap_eV": {"r²SCAN+rVV10": 5.45, "HSE06-D3(BJ)": 5.77}}, {"state": "the path's start", "is": "a minimum", "energy_eV": -1.09, "lengths_Å": {"Si73–Si50": 3.7, "N90–Si53": 1.99, "Si73–N90": 1.88, "Si50–Si53": 2.42}, "stiff_vibrations_per_cm": [3316], "bonded_neighbours_Å": {"Si50": "Si41 2.35, Si42 2.36, Si53 2.42", "Si53": "N90 1.99, Si45 2.39, Si44 2.41, Si50 2.42", "Si73": "C82 1.86, C74 1.87, C78 1.87, N90 1.88", "N90": "H100 1.03, Si87 1.85, Si73 1.88, Si53 1.99"}, "hirshfeld_charges_e": {"Si50": -0.09, "Si53": 0.12, "Si73": 0.44, "N90": -0.22}, "gap_eV": {"r²SCAN+rVV10": 0.52, "HSE06-D3(BJ)": 0.84}, "dipole_e_Å": 0.77}, {"state": "the saddle", "is": "a saddle", "energy_eV": -0.73, "lengths_Å": {"Si73–Si50": 2.89, "N90–Si53": 1.89, "Si73–N90": 2.06, "Si50–Si53": 2.36}, "angles_deg": {"N90–Si73–Si50": 73, "Si53–Si50–Si73": 76, "Si73–N90–Si53": 111, "Si50–Si53–N90": 90}, "stiff_vibrations_per_cm": [3299], "bonded_neighbours_Å": {"Si50": "Si42 2.35, Si41 2.36, Si53 2.36, Si73 2.89", "Si53": "N90 1.89, Si50 2.36, Si44 2.37, Si45 2.37", "Si73": "C74 1.87, C78 1.88, C82 1.91, N90 2.06, Si50 2.89", "N90": "H100 1.03, Si87 1.83, Si53 1.89, Si73 2.06"}, "hirshfeld_charges_e": {"Si50": -0.05, "Si53": 0.11, "Si73": 0.39, "N90": -0.23}, "gap_eV": {"r²SCAN+rVV10": 0.51, "HSE06-D3(BJ)": 0.87}, "dipole_e_Å": 0.45}, {"state": "the path's end", "is": "a minimum", "energy_eV": -2.58, "lengths_Å": {"Si73–Si50": 2.35, "N90–Si53": 1.73, "Si73–N90": 3.78, "Si50–Si53": 2.41}, "stiff_vibrations_per_cm": [3510], "bonded_neighbours_Å": {"Si50": "Si42 2.35, Si41 2.35, Si73 2.35, Si53 2.41", "Si53": "N90 1.73, Si45 2.38, Si44 2.38, Si50 2.41", "Si73": "C78 1.87, C82 1.87, C74 1.88, Si50 2.35", "N90": "H100 1.01, Si53 1.73, Si87 1.74"}, "hirshfeld_charges_e": {"Si50": 0.01, "Si53": 0.15, "Si73": 0.31, "N90": -0.32}, "gap_eV": {"r²SCAN+rVV10": 0.59, "HSE06-D3(BJ)": 0.95}, "dipole_e_Å": 0.29}]}, "structures": {"about": "Positions in Å of the reacting groups and the atoms that hold them, with the vacuum along +z. The slab is periodic in its plane, so two bonded atoms may be printed a cell apart. The minima and saddles are r²SCAN+rVV10's.", "the path's start": "Si41 4.17 6.77 13.68; Si42 6.75 9.36 13.76; Si44 6.68 4.19 13.83; Si45 9.45 6.94 13.84; Si50 5.74 7.73 15.14; Si53 7.53 6.12 15.00; Si73 7.74 7.18 18.21; C74 6.40 6.64 19.39; H75 6.52 5.64 19.79; H76 6.35 7.34 20.23; H77 5.43 6.69 18.88; C78 9.41 7.37 19.01; H79 10.09 7.87 18.32; H80 9.91 6.49 19.41; H81 9.25 8.06 19.85; C82 7.36 8.92 17.66; H83 6.29 9.12 17.62; H84 7.80 9.19 16.70; H85 7.82 9.57 18.41; C86 8.30 2.85 16.67; Si87 8.89 4.41 17.47; C88 10.59 4.98 17.01; C89 8.69 4.03 19.29; N90 7.75 5.78 16.95; H91 7.25 2.66 16.93; H92 8.91 2.02 17.04; H93 8.37 2.85 15.58; H94 10.68 5.09 15.93; H95 10.86 5.93 17.46; H96 11.32 4.22 17.31; H97 9.43 3.25 19.52; H98 7.71 3.58 19.47; H99 8.83 4.84 20.00; H100 6.81 5.39 17.09", "the saddle": "Si41 4.19 6.79 13.72; Si42 6.80 9.39 13.72; Si44 6.67 4.14 13.76; Si45 9.47 6.92 13.82; Si50 5.90 7.69 15.07; Si53 7.56 6.02 14.90; Si73 6.97 7.52 17.74; C74 5.61 6.75 18.78; H75 5.77 5.71 19.04; H76 5.53 7.32 19.72; H77 4.65 6.84 18.27; C78 8.61 7.76 18.64; H79 9.29 8.32 17.99; H80 9.14 6.88 19.00; H81 8.40 8.40 19.51; C82 6.53 9.37 17.63; H83 5.47 9.50 17.40; H84 7.11 9.91 16.88; H85 6.75 9.83 18.61; C86 8.28 2.91 16.86; Si87 8.65 4.59 17.57; C88 10.39 5.14 17.23; C89 8.25 4.41 19.39; N90 7.52 5.78 16.77; H91 7.26 2.60 17.10; H92 8.98 2.18 17.29; H93 8.40 2.86 15.78; H94 10.59 5.10 16.15; H95 10.60 6.15 17.57; H96 11.09 4.45 17.70; H97 9.02 3.78 19.84; H98 7.29 3.89 19.51; H99 8.20 5.33 19.97; H100 6.60 5.31 16.83", "the path's end": "Si41 4.17 6.75 13.69; Si42 6.84 9.42 13.70; Si44 6.69 4.15 13.78; Si45 9.45 6.90 13.82; Si50 5.93 7.65 14.96; Si53 7.63 5.95 15.03; Si73 5.20 8.34 17.09; C74 4.23 6.94 17.87; H75 4.80 6.00 17.94; H76 3.92 7.21 18.88; H77 3.33 6.73 17.29; C78 6.69 8.82 18.12; H79 7.23 9.65 17.66; H80 7.40 7.99 18.24; H81 6.37 9.14 19.12; C82 4.06 9.82 16.90; H83 3.18 9.56 16.31; H84 4.57 10.66 16.42; H85 3.72 10.16 17.88; C86 8.56 2.87 17.42; Si87 8.93 4.68 17.68; C88 10.68 5.16 17.24; C89 8.57 5.11 19.46; N90 7.85 5.66 16.72; H91 7.57 2.63 17.82; H92 9.30 2.22 17.89; H93 8.54 2.62 16.35; H94 10.84 5.15 16.16; H95 10.88 6.18 17.59; H96 11.41 4.48 17.68; H97 9.17 4.50 20.14; H98 7.52 4.93 19.71; H99 8.80 6.16 19.68; H100 7.00 5.88 17.23"}, "run_times": ["search for the step's paths with the learned potential PET-MAD and D3(BJ) (100 atoms): 3,790 s on 16 vCPUs (AMD EPYC).", "first guesses at the step's saddles with the learned potential PET-MAD and D3(BJ) (100 atoms): 522 s on 16 vCPUs (AMD EPYC).", "searches for saddles and their ends with a learned potential, and not DFT, 3 runs (100 atoms): 26 to 104 s each on one shared H100.", "turning groups about their bonds, with no energies: 3 s on 4 vCPUs (AMD EPYC).", "relaxations with a learned potential, and not DFT, 2 runs (100 atoms): 24 to 61 s each on one shared H100.", "checks of the proposed structures with the learned potential PET-MAD and D3(BJ), 2 runs (100 atoms): 16 to 141 s each on 8 vCPUs (Intel Xeon).", "r²SCAN+rVV10 relaxation in VASP, with the learned potential PET-MAD choosing the steps, 11 runs (72 to 100 atoms): 409 to 2,909 s each on 32 vCPUs (AMD EPYC, Intel Xeon).", "r²SCAN+rVV10 single point in VASP, after a rough start in RPBE, 14 runs (72 to 100 atoms): 548 to 2,590 s each on 32 vCPUs (AMD EPYC, Intel Xeon).", "r²SCAN+rVV10 relaxation of a molecule in VASP, with the learned potential PET-MAD choosing the steps (28 atoms): 1,233 s on 8 vCPUs (AMD EPYC).", "r²SCAN+rVV10 single point of a molecule in VASP, after a rough start in RPBE (28 atoms): 297 s on 8 vCPUs (AMD EPYC).", "r²SCAN+rVV10 search for saddles and their ends in VASP, with the learned potential PET-MAD choosing the steps (100 atoms): 12,260 s on 32 vCPUs (Intel Xeon).", "search for the lowest product with the learned potential PET-MAD and D3(BJ) (100 atoms): 406 s on 16 vCPUs (AMD EPYC).", "rev-vdW-DF2 single point of a molecule in VASP, after a rough start in RPBE (28 atoms): 93 s on 8 vCPUs (AMD EPYC).", "RPBE single point of a molecule in VASP, after a rough start in RPBE (28 atoms): 52 s on 8 vCPUs (AMD EPYC).", "HSE06-D3(BJ) single point of a molecule in VASP, after a rough start in RPBE (28 atoms): 110 s on 8 vCPUs (Intel Xeon).", "rev-vdW-DF2 single point in VASP, after a rough start in RPBE, 4 runs (72 to 100 atoms): 813 to 1,382 s each on 16 vCPUs (AMD EPYC, Intel Xeon).", "RPBE single point in VASP, after a rough start in RPBE, 4 runs (72 to 100 atoms): 238 to 684 s each on 16 vCPUs (AMD EPYC, Intel Xeon).", "HSE06-D3(BJ) single point in VASP, after a rough start in RPBE, 4 runs (72 to 100 atoms): 750 to 1,452 s each on 32 vCPUs (AMD EPYC, Intel Xeon).", "r²SCAN+rVV10 force constants by finite differences in VASP, 4 runs (72 to 100 atoms): 1,862 to 9,014 s each on 32 vCPUs (AMD EPYC, Intel Xeon).", "r²SCAN+rVV10 force constants by finite differences in VASP (28 atoms): 2,040 s on 8 vCPUs (AMD EPYC)."]}